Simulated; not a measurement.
{"formula": "Cs2KAmCl6", "space_group": "Fm-3m", "property": "Bader charges", "method": {"name": "r²SCAN+rVV10, with Bader's analysis of the density", "program": "our DFT code", "known_error": "In our tests on over 100 crystals, our DFT code's and VASP's mean charges of an element differed by 0.01 e in the median, and by about 0.3 e at most, in perchlorates, where our DFT code's match a calculation with all the electrons."}, "notes": ["A Bader charge is not an oxidation state: in a salt it's usually smaller, and in an alloy it also counts how the atoms share the space.", "Our own script averages the atoms' charges, and gives any maximum of the density on a bond between two like atoms of a non-metal or metalloid to those atoms.", "The values leave out spin–orbit coupling.", "The remaining notes are on the crystal's structure and ground state.", "Nearly all the compounds of Am from which the hull is built are copies of like elements' compounds, so a missing competing phase is likelier than usual.", "A partly filled 5f shell has several states in r²SCAN, and a calculation can end in one that is up to 0.1 eV per atom above the lowest, with another gap and another ranking of the magnetic orders. In our tests against measurement, r²SCAN bound trivalent americium too weakly, by about 0.8 eV for each Am atom, and tetravalent by 0.4. So it can make americium divalent where it really isn't.", "The ground state's moments on americium are the spins alone, without the orbital moments that spin–orbit coupling brings. In trivalent americium, the usual kind, the orbital moment cancels the spin, so americium may really have no moment.", "r²SCAN puts the filled 5f levels of americium too high and the empty ones too low, so the real gap may be much wider than r²SCAN's, as it was by 1.5 to 2 eV in our tests of three dioxides.", "With spin–orbit coupling a gap in r²SCAN+rVV10 is usually too narrow, so it needn't be nearer the real one than the gap without.", "r²SCAN+rVV10 can choose the wrong magnetic order, or give one to a crystal that really has none."], "caution": "The crystal's structure or ground state is in some doubt; see the notes after the results.", "structure": {"cell": {"a": 11.209}, "sites": [["Cs", "8c", 0.25, 0.25, 0.25], ["K", "4a", 0, 0, 0], ["Am", "4b", 0.5, 0.5, 0.5], ["Cl", "24e", 0.2605, 0, 0]], "relaxed_in": "r²SCAN+rVV10", "starting_structure": "a guess, made by putting other elements into another crystal's structure, with its cell estimated from like compounds, by learned potentials and a fit to DFT's volumes"}, "values": {"mean_charges_e": {"Cs": 0.9, "K": 0.84, "Am": 2.0, "Cl": -0.77}, "mean_basin_volumes_Å3": {"Cs": 43.5, "K": 18.7, "Am": 19.1, "Cl": 37.2}}, "ground_state": {"method": "r²SCAN+rVV10", "program": "our DFT code", "energy_above_hull_meV_per_atom": 30, "magnetic_order": "ferromagnetic", "kind_of_order_is_decided_in_this_method": false}, "notes_on_the_results": {"notes": ["The remaining notes are on the crystal's structure and ground state.", "The magnetic order is undecided, since the lowest states are too close to rank with confidence.", "A distortion to a lower symmetry strains the crystal by up to 1.5%, which is averaged out in the structure that is given."]}, "run_times": {"this_property": ["Our DFT code, r²SCAN+rVV10 single point with Bader charges (10 atoms, 5×5×5 k-mesh, spin-polarised): 31 s on 16 vCPUs (Intel Xeon)."]}}